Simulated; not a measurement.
{"formula": "Ta2Co2AlSb", "space_group": "I-42d", "property": "dielectric response", "method": {"name": "r²SCAN perturbation theory, at 0 K", "program": "dft"}, "notes": ["In our tests on crystals that have gaps under 1.5 eV and no Pb or Bi, the electronic permittivity was up to 40% off.", "The indices and the reflectance, at normal incidence, hold well below the gap and above the vibrations, and the polarisability is by Clausius and Mossotti's relation. A single permittivity is a mean over directions, and the single index and the reflectance follow from the mean electronic permittivity. The principal indices are listed lowest first, and the birefringence is their spread.", "Tensors have x along a and y in the plane of a and b, and a Born tensor is that of the atom at its site's listed position, with a row for each direction of the field.", "The listed frequencies are harmonic, at Γ and transverse, with each degenerate set given once. Stability away from Γ wasn't calculated.", "The static permittivity is for a cell that keeps its shape, so it leaves out any part from a piezoelectric strain.", "The values leave out spin–orbit coupling.", "The remaining notes are on the crystal's structure and ground state.", "r²SCAN puts the magnetic metals Cr, Fe and Co too low in energy beside many of their compounds, so one that has been made can seem unstable, most of all where that element is among its competing phases.", "In an intermetallic compound, boride, carbide or silicide of a transition metal, the gap in r²SCAN can be too wide as well as too narrow."], "caution": "Some of these results are doubtful; see the notes after them.", "values": {"static_permittivity": 29.7, "electronic_permittivity": 19.5, "ionic_permittivity": 10.2, "refractive_index": 4.42, "principal_refractive_indices": [4.412, 4.412, 4.423], "birefringence": 0.011, "reflectance_below_the_gap": 0.398, "electronic_polarisability_Å3_per_formula_unit": 20.2, "static_permittivity_tensor": [[29.7, 0, 0], [0, 29.7, 0], [0, 0, 29.6]], "electronic_permittivity_tensor": [[19.5, 0, 0], [0, 19.5, 0], [0, 0, 19.6]], "born_charges_e": [{"site": "Ta", "mean": 4.02, "tensor": [[4.3, 0.45, 0], [0.5, 3.78, 0], [0, 0, 3.99]]}, {"site": "Co", "mean": -5.75, "tensor": [[-5.78, 0, 0], [0, -5.76, 0.02], [0, -0.21, -5.71]]}, {"site": "Al", "mean": 1.55, "tensor": [[1.6, 0.09, 0], [-0.09, 1.6, 0], [0, 0, 1.44]]}, {"site": "Sb", "mean": 1.91, "tensor": [[1.86, -0.18, 0], [0.18, 1.86, 0], [0, 0, 2.0]]}], "infrared_active_frequencies_cm-1": [102, 109, 122, 171, 193, 210, 221, 243, 253, 273, 293, 322, 328, 344], "permittivity_that_each_adds": [0.03, 0.01, 0.01, 0.08, 0.0, 0.13, 1.55, 2.29, 1.75, 2.18, 0.72, 0.3, 0.85, 0.28], "other_optical_frequencies_cm-1": [100, 150, 152, 193, 250, 253, 282, 306, 356], "highest_polar_longitudinal_frequency_cm-1": 359}, "structure": {"cell": {"a": 5.818, "c": 11.63}, "sites": [["Ta", "8c", 0, 0, 0.2434], ["Co", "8d", 0.2466, 0.25, 0.125], ["Al", "4a", 0, 0, 0], ["Sb", "4b", 0, 0, 0.5]], "relaxed_in": "r²SCAN", "starting_structure": "a calculated one from the Open Quantum Materials Database"}, "ground_state": {"method": "r²SCAN", "program": "dft", "energy_above_hull_meV_per_atom": 51, "magnetic_order": "none"}, "notes_on_the_results": {"notes": ["The k-mesh may be coarse for the vibrations. It wasn't refined further, since a small error in their forces would change the static permittivity by under 4%.", "The least direct gap is only 1.11 eV in r²SCAN, whose gaps are usually too narrow, so the electronic permittivity and the figures that grow with it may be too large. In our tests r²SCAN's ε∞ was 7% above measurement in GaAs, but 29% in Cu₂O, whose band edge has d states.", "Of the 10.2 that the ions add to the mean permittivity, 2.29 comes from the vibration at 243 cm⁻¹ (kinetic energy 80% Co and 15% Ta), 2.18 from that at 273 cm⁻¹ (71% Co and 21% Sb) and 1.75 from that at 253 cm⁻¹ (60% Co, 26% Sb and 12% Ta). The lowest vibration that adds 0.1 or more is at 210 cm⁻¹ (35% Co, 33% Ta and 30% Sb), and adds 0.13. The polar vibrations' mean frequency, weighted by what each adds and taken over inverse squares, is 256 cm⁻¹.", "The lowest optical vibration's kinetic energy is 68% Ta and 27% Sb, and the highest one's 91% Al."], "on_the_method": {"known_error": "In our tests against measurements, in r²SCAN, electronic permittivities over 5, in transition metals' compounds, were typically 16% too high (12 crystals), and static ones from 20 to 40 were 16% off (20, mostly measured at room temperature)."}}, "run_times": {"this_property": ["r²SCAN DFPT Γ-point phonons, permittivity and Born charges with their ground state (12 atoms, 147 k-points, further k-points of its own for the field's response): 44 s on 16 vCPUs (AMD EPYC)."]}}